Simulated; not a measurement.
{"formula": "SrLaVO4", "space_group": "Cc", "property": "Bader charges", "method": {"name": "r²SCAN+U (U = 1 eV on V), with Bader's analysis of the density", "program": "our DFT code", "known_error": "In our tests on over 100 crystals, our DFT code's and VASP's mean charges of an element differed by 0.01 e in the median, and by about 0.3 e at most, in perchlorates, where our DFT code's match a calculation with all the electrons."}, "notes": ["Sites are numbered by element in the order of the structure's list, and are given only where an element's atoms differ by 0.05 e or more.", "A Bader charge is not an oxidation state: in a salt it's usually smaller, and in an alloy it also counts how the atoms share the space.", "Our own script averages the atoms' charges, and gives any maximum of the density on a bond between two like atoms of a non-metal or metalloid to those atoms.", "The remaining notes are on the crystal's structure and ground state.", "In our tests on oxides, the gap in r²SCAN with a U missed measured ones by 0.5 eV on average, and was about as often too wide as too narrow.", "r²SCAN+U can choose the wrong magnetic order, or give one to a crystal that really has none.", "With a U, an order of the d orbitals can distort a crystal far more than it really does."], "caution": "The crystal's structure or ground state is in some doubt; see the notes after the results.", "structure": {"cell": {"a": 5.475, "b": 12.601, "c": 5.513, "beta": 90.89}, "sites": [["Sr", "4a", 0, 0.1049, 0], ["La", "4a", 0.0151, 0.39, 0.0158], ["V", "4a", 0.0008, 0.2491, 0.5035], ["O", "4a", 0.0077, 0.4231, 0.4748], ["O", "4a", 0.2508, 0.2523, 0.7536], ["O", "4a", 0.2547, 0.2388, 0.2572], ["O", "4a", 0.4797, 0.4132, 0.0217]], "relaxed_in": "r²SCAN+U (U = 1 eV on V)", "starting_structure": "a calculated one from the Materials Project"}, "values": {"mean_charges_e": {"Sr": 1.58, "La": 2.09, "V": 1.91, "O": -1.39}, "charges_of_unlike_sites_e": {"O1": -1.42, "O2": -1.35, "O3": -1.38, "O4": -1.43}, "mean_basin_volumes_Å3": {"Sr": 16.0, "La": 18.5, "V": 7.5, "O": 13.3}}, "ground_state": {"method": "r²SCAN+U", "program": "our DFT code", "energy_above_hull_meV_per_atom": 0, "magnetic_order": "antiferromagnetic"}, "notes_on_the_results": {"notes": ["The remaining notes are on the crystal's structure and ground state.", "The crystal's relaxation began in space group Cmcm with 14 atoms in the primitive cell, and didn't keep that symmetry.", "Against the structure on which the magnetic orders were first compared, the lowest one's relaxation strains the crystal by up to 1.3% and shifts atoms by up to 0.13 Å."]}, "run_times": {"this_property": ["Our DFT code, r²SCAN+U single point with Bader charges (28 atoms, 150 k-points, spin-polarised): 1.7 min on 16 vCPUs (AMD EPYC)."]}}